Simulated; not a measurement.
{"formula": "MnZn", "space_group": "Pm-3m", "property": "orbital make-up of the electronic states", "method": {"name": "r²SCAN, with Löwdin's projections of the states", "program": "our DFT code", "known_error": "In our tests on 61 crystals, our DFT code and VASP agreed within 0.05 eV on a centre and 1 point on a share nine times in ten, but another choice of orbitals often changes a share by 10 to 60% of itself, and typically moves a centre by 0.1 eV, or by 0.3 for an early metal's d and 0.7 for a metal's p."}, "notes": ["Our DFT code projects the states on free atoms' orbitals, made orthogonal by Löwdin's method, and our own script averages over energy, so counts and shares are approximate.", "A shell's centre is the mean energy of the middle 80% of its filled states, over all its element's atoms, and its marks are the means around their 10% and 90% points. Its count includes its share of the bonds, so a formally empty shell has one too.", "In our tests against measurement (in arXiv:1505.05245 and arXiv:2007.11150), r²SCAN put the d states of Zn and Cd 1.6 to 3.2 eV too high.", "Energies are from the Fermi level, and states are counted down to −12 eV, or −17 for Zn 3d. A shell may have gaps between its marks, so its centre is a mean and needn't be a level. Weight in a distant band can pull a mark far out, and the centre too.", "Densities of states are of both spins, and are converged to about 5%, except beside narrow peaks and in dips. Those at the Fermi level are averaged over about 0.1 eV, so beside a steep edge they take in its tail.", "The rest of the states lies in shells that aren't named, such as most elements' outer s, or in no orbital, as between the atoms. Most metals' empty p shells aren't projected on, so their neighbours' counts and shares take in part of that weight.", "The remaining notes are on the crystal's structure and ground state.", "r²SCAN can give a metal moments that are too large, or that the real one lacks, and can choose the wrong order.", "r²SCAN's large moments on Mn made several metals' volumes over 5% too large in our tests."], "caution": "The crystal's structure or ground state is in some doubt; see the notes after the results.", "values": {"filled_shells": {"Mn 3d": {"electrons_per_atom": 5.7, "centre_eV": -3.43, "lower_mark_eV": -5.0, "upper_mark_eV": -1.3}, "Zn 3d": {"electrons_per_atom": 9.9, "centre_eV": -7.77, "lower_mark_eV": -8.1, "upper_mark_eV": -7.4}}, "states_at_the_fermi_level_per_eV_per_atom": 0.38, "mean_states_per_eV_per_atom_in_ranges_from_the_fermi_level": {"−1.5 to 0 eV": 0.42, "−0.3 to 0 eV": 0.35, "0 to 0.3 eV": 0.42, "0 to 1.5 eV": 0.93}, "shares_at_the_fermi_level_percent": {"Mn 3d": 70, "Zn 3d": 1, "the rest": 29}, "states_at_the_fermi_level_per_eV_per_atom_of_its_element": {"Mn 3d": 0.52, "Zn 3d": 0.007}}, "structure": {"cell": {"a": 3.043}, "sites": [["Mn", "1a", 0, 0, 0], ["Zn", "1b", 0.5, 0.5, 0.5]], "relaxed_in": "r²SCAN", "starting_structure": "a measured one from the Crystallography Open Database"}, "ground_state": {"method": "r²SCAN", "program": "our DFT code", "energy_above_hull_meV_per_atom": 0, "magnetic_order": "antiferromagnetic"}, "notes_on_the_results": {"notes": ["Within 1.5 eV of the Fermi level the density of states, per eV and atom and averaged over about 0.1 eV, is highest (2.34) at +1.25 eV. It stays above half of that from +1.02 to +1.43 eV. Within 1.5 eV of the Fermi level it is lowest (0.34) at −0.30 eV.", "The remaining notes are on the crystal's structure and ground state.", "Learned potentials relaxed some other structures of this formula and put them higher, and DFT didn't calculate them, so one may still be lower."]}, "run_times": {"this_property": ["Our DFT code, r²SCAN single point with density of states (4 atoms, 10×10×10 k-mesh, 19×19×19 k-mesh for the density of states, spin-polarised): 11 s on 4 vCPUs (AMD EPYC)."]}}